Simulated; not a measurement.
{"formula": "Cs3TlW2S8", "space_group": "P-3m1", "property": "electric field gradients and quadrupole couplings", "method": {"name": "r²SCAN+rVV10", "program": "dft", "known_error": "In our tests on 74 crystals, 83 quadrupole couplings of various elements lay typically 10% from the measured ones, and within 25% four times in five, though small ones can be far off."}, "notes": ["The gradients are for atoms at rest. Vzz is the tensor's principal value of largest size. A coupling is the size of eQVzz/h, for the isotope's tabulated quadrupole moment Q (Stone, IAEA, INDC(NDS)-0833, 2021). A site's number counts its element's sites in the structure's order.", "Spin–orbit coupling is left out, which can move the gradients at and beside Tl and W. In our tests it moved some heavy elements' by next to nothing, and Bi's in Bi₂Se₃ by over half.", "We haven't compared a gradient at Tl and W with measurement, so the known error doesn't cover it.", "The remaining notes are on the crystal's structure and ground state.", "The gap in r²SCAN+rVV10 is typically 20 to 30% too narrow, by our tests.", "With spin–orbit coupling a gap in r²SCAN+rVV10 is usually too narrow, so it needn't be nearer the real one than the gap without."], "structure": {"cell": {"a": 7.321, "c": 9.94}, "sites": [["Cs", "1a", 0, 0, 0], ["Cs", "2d", "1/3", "2/3", 0.3602], ["Tl", "1b", 0, 0, 0.5], ["W", "2d", "1/3", "2/3", 0.7902], ["S", "2d", "1/3", "2/3", 1.0079], ["S", "6i", 0.1707, 0.8293, 0.7135]], "relaxed_in": "r²SCAN+rVV10", "starting_structure": "a calculated one from the Alexandria database"}, "values": {"sites": {"Cs1": {"Vzz_1e21_V_per_m2": -6.35, "asymmetry": 0.0, "isotope": "133Cs", "quadrupole_coupling_size_MHz": 0.527, "highest_NQR_line_MHz": 0.113}, "Cs2": {"Vzz_1e21_V_per_m2": -0.122, "asymmetry": 0.0, "isotope": "133Cs", "quadrupole_coupling_size_MHz": 0.01, "highest_NQR_line_MHz": 0.002}, "Tl": {"Vzz_1e21_V_per_m2": -4.79, "asymmetry": 0.0}, "W": {"Vzz_1e21_V_per_m2": -5.69, "asymmetry": 0.0}, "S1": {"Vzz_1e21_V_per_m2": -0.73, "asymmetry": 0.0, "Vzz_axis": "along c (towards a neighbouring W)", "isotope": "33S", "quadrupole_coupling_size_MHz": 1.23, "highest_NQR_line_MHz": 0.615}, "S2": {"Vzz_1e21_V_per_m2": 2.5, "asymmetry": 0.7, "Vzz_axis": "at 22° to its shortest bond (to W)", "isotope": "33S", "quadrupole_coupling_size_MHz": 4.2, "highest_NQR_line_MHz": 2.26}}}, "ground_state": {"method": "r²SCAN+rVV10", "program": "dft", "energy_above_hull_meV_per_atom": 47, "magnetic_order": "none"}, "notes_on_the_results": {"notes": ["By Löwdin's projections, S1's p orbital along the axis of Vzz holds 1.42 electrons, and the two across it 1.54 each on average; S2's p orbital along the axis of Vzz holds 1.42 electrons, and the two across it 1.56 each on average. These counts move charge from anions to cations, so they compare only between sites with like neighbours, and to about 0.03 electron. In our tests an imbalance of under 0.2 electron followed the gradient poorly."]}, "run_times": {"this_property": ["r²SCAN+rVV10 single point with electric field gradients (14 atoms, 100 k-points): 31 s on 4 vCPUs (Intel Xeon).", "r²SCAN+rVV10 single point (14 atoms, 100 k-points): 27 s on 4 vCPUs (Intel Xeon).", "Together these used 3.9 vCPU-minutes."]}}